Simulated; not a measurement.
{"film": "amorphous In–Ga–Zn oxide (In:Ga:Zn = 4:2:3)", "defect": "an added water molecule", "method": "Plane-wave PAW DFT in our DFT code, at the one k-point (¼, ¼, ¼) and at the film's own fixed lattice. r²SCAN found the structures, with the middle of a smooth cutoff at 330 eV in the searches and then at 540 eV. HSE06, DD-PBE0 and HISS are single points at those structures, at 510 eV. DD-PBE0 has 1/ε∞ = 0.267 of exact exchange, by the film's calculated ε∞, and HISS is a double range-separated hybrid. An even number of electrons was relaxed without spin, and then tested for a lower magnetic state in r²SCAN, but not in the hybrids. \"HSE06, relaxed\" is no single point, but has each structure converged again in HSE06. At each charge DFT relaxed starting structures about the site. Where a first round of those gave a form of the wanted sort, with an even number of electrons, a learned potential proposed more. The lowest form of that sort was taken, which needn't be the lowest in the cell. Where hops were searched, it then settled, step by step, into any lower minimum that it reaches with its charge kept, either over less than 0.2 eV or, if that minimum is no hop away, by a way no higher than its lowest hop. The film wasn't annealed about it. Only the neutral molecule was searched, whole or split into two hydroxyls. For those, each H in turn was also tried on every O within 6 Å of the chosen one, so they needn't be neighbours. The first starts lay within about 3.5 Å of the chosen O, and were followed wherever they relaxed to. No dispersion correction was added, which would lower a molecule's energy in the film. Its turning and rattling are treated as harmonic vibrations, which is crude in a wide void. A formation energy counts from the free molecule at rest. A site that has no such form, as one that traps nothing, has no value. Two sites that lead to one form count once. Each quantity is over the sites that have it in all the methods shown, if there are at least four, and a method that lacks over a fifth of its sites isn't shown. Any groups are by the metals about the defect's anion, or for a level or a filling about the O that was taken out.", "film's_making": "The film is modelled by 6 cubic, periodic and stoichiometric cells of 168 atoms, with no surface and no hydrogen of their own. A learned potential cooled each from a melt, at 10 K/ps from 1,900 to 700 K, at no pressure. 2 more of this film's cells were dropped for beginning to crystallise. r²SCAN relaxed the cells to zero pressure, though a cube keeps a shear stress of about 1 GPa, and aged them: it put a vacancy (neutral, and +2) or a proton at each O, or a hydride beside each metal atom, relaxed, undid that and relaxed again, and kept any form that was over 0.04 eV lower with no O–O or metal–metal bond. A wider search can still find lower ones. A sputtered or ALD film isn't made so, and its structure may differ.", "known_errors": {"levels": "At 30 sites of ten such defects in three compositions, r²SCAN's search was repeated with up to twice the starts and other random shakes. Of their 55 forms, 51 kept their energy within 0.05 eV. The other four differed by 0.3 to 0.5 eV (20 to 35% of r²SCAN's mean gap), two each way, so a search can miss a lower form. In cells four times as large, relaxed again in r²SCAN at the lower cutoff and with no new search, 55 formation energies moved by 0.13 eV, and 39 levels by 0.12 (root mean squares; both about 9% of that gap). Those of charged added O, of two holes and of two trapped electrons moved by up to 0.5. At the same structures, 16 r²SCAN levels differed in VASP by 0.04 eV, and 47 formation energies by 0.08 (root mean squares; 3 and 6% of that gap)."}, "lab_check": {"levels": "No energy or level of this defect in an amorphous film was compared with a measurement, so those and their trends with composition are unchecked. In crystals, the enthalpies of making Zn(OH)₂, GaOOH and In(OH)₃ from their metals' oxides and water vapour were compared with measured ones, at 298 K and with r²SCAN's harmonic modes. HSE06's were 20% off (0.14 eV for each H₂O; a root mean square), within our bar of 0.2 eV, DD-PBE0's 19%, HISS's 18% and r²SCAN's 6%. HSE06's changes between metals were off by 97% of the measured changes (0.2 eV), which misses our bar of 50%, mostly as it binds GaOOH's water too weakly. The other hybrids' were about as far off, and r²SCAN's by 25%."}, "density_g/cm³": 6.04, "sites": "6 in 6 cells, each an O that was chosen beside its cell's widest void", "mean_gap_eV": {"r²SCAN": 1.12, "HSE06": 2.21, "DD-PBE0": 3.07, "HISS": 3.14, "HSE06, relaxed": 2.27}, "the formation energy at charge 0, as two hydroxyls, in eV": {"sites": 6, "mean": {"r²SCAN": -1.24, "HSE06": -0.88, "DD-PBE0": -0.91, "HISS": -0.98, "HSE06, relaxed": -0.87}, "standard_deviation": {"r²SCAN": 0.34, "HSE06": 0.34, "DD-PBE0": 0.34, "HISS": 0.38, "HSE06, relaxed": 0.33}, "least": {"r²SCAN": -1.74, "HSE06": -1.38, "DD-PBE0": -1.41, "HISS": -1.55, "HSE06, relaxed": -1.36}, "most": {"r²SCAN": -0.86, "HSE06": -0.46, "DD-PBE0": -0.49, "HISS": -0.54, "HSE06, relaxed": -0.46}}, "the formation energy at charge 0, as a whole molecule, in eV": {"sites": 6, "mean": {"r²SCAN": -0.65, "HSE06": -0.3, "DD-PBE0": -0.33, "HISS": -0.39, "HSE06, relaxed": -0.3}, "standard_deviation": {"r²SCAN": 0.24, "HSE06": 0.21, "DD-PBE0": 0.2, "HISS": 0.2, "HSE06, relaxed": 0.2}, "least": {"r²SCAN": -1.02, "HSE06": -0.64, "DD-PBE0": -0.66, "HISS": -0.73, "HSE06, relaxed": -0.63}, "most": {"r²SCAN": -0.43, "HSE06": -0.14, "DD-PBE0": -0.17, "HISS": -0.23, "HSE06, relaxed": -0.15}}, "the energy of the lowest two hydroxyls over the lowest whole molecule's, in eV": {"sites": 6, "mean": {"r²SCAN": -0.6, "HSE06": -0.58, "DD-PBE0": -0.58, "HISS": -0.59, "HSE06, relaxed": -0.57}, "standard_deviation": {"r²SCAN": 0.26, "HSE06": 0.28, "DD-PBE0": 0.29, "HISS": 0.34, "HSE06, relaxed": 0.28}, "least": {"r²SCAN": -0.89, "HSE06": -0.9, "DD-PBE0": -0.92, "HISS": -1.01, "HSE06, relaxed": -0.89}, "most": {"r²SCAN": -0.25, "HSE06": -0.22, "DD-PBE0": -0.23, "HISS": -0.26, "HSE06, relaxed": -0.22}}}